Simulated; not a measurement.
{"formula": "MgZnSi2As4", "space_group": "I-4", "property": "band gap", "method": {"name": "HSE06, without phonons or spin–orbit coupling, but for the values that name the coupling", "program": "dft", "known_error": "In our tests on 150 semiconductors to which it gave 1 to 4 eV, HSE06 missed the measured gap by 0.3 eV on average, and was up to about 1 eV too narrow in ionic ones."}, "notes": ["In our tests on 16 gaps under 4 eV, HSE06 with the coupling was 0.2 eV narrower than measured on average, and it can be 1 eV narrower in an ionic crystal."], "structure": {"cell": {"a": 5.741, "c": 10.894}, "sites": [["Mg", "2a", 0, 0, 0], ["Zn", "2c", 0, 0.5, 0.25], ["Si", "2b", 0, 0, 0.5], ["Si", "2d", 0, 0.5, 0.75], ["As", "8g", 0.2253, 0.2425, 0.6283]], "relaxed_in": "r²SCAN", "starting_structure": "a calculated one from the Open Quantum Materials Database"}, "values": {"band_gap_eV": 1.81, "gap_type": "direct", "valence_top_at": "Γ", "conduction_bottom_at": "Γ", "least_direct_gap_eV": 1.81, "band_gap_with_spin_orbit_eV": 1.76}, "ground_state": {"method": "r²SCAN", "program": "dft", "energy_above_hull_meV_per_atom": 14, "band_gap_eV": 1.49, "magnetic_order": "none"}, "notes_on_the_results": {"notes": ["The gap with spin–orbit coupling is HSE06's, less the 0.05 eV that the coupling takes from the gap in r²SCAN on this structure."]}, "run_times": {"this_property": ["HSE06 single point with band energies (8 atoms, 75 k-points, bands at 4 k-points): 53 s on 16 vCPUs (AMD EPYC).", "r²SCAN+SOC single point with band energies (8 atoms, 4×4×4 k-mesh, with a search for the band edges): 59 s on 16 vCPUs (AMD EPYC).", "Together these used 30 vCPU-minutes.", "Of these, the runs added for a study of the band edges with spin–orbit coupling used 16 vCPU-minutes."]}}